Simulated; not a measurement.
{"formula": "BaCrSe3", "space_group": "C222_1", "property": "magnetic moments under pressure", "method": {"name": "r²SCAN+rVV10, from cells of slightly less and more volume with the shape and atoms relaxed, at 0 K", "program": "dft", "known_error": "In our tests of r²SCAN on three strongly magnetic metals, the net moment's fall with pressure was within 12% of the measured one in two of them, but three times too small in YFe₂, and in 29 crystals whose d ln m/d ln V was 1 or more, another meta-GGA found no magnetic order in half, and typically differed by a factor of two in the rest."}, "notes": ["The remaining notes are on the crystal's structure and ground state.", "Without a U, r²SCAN+rVV10 can turn an insulating sulfide or selenide with moments into a metal, as r²SCAN did GaV₄S₈ in our tests, though most such metals had no gap in HSE06 either.", "r²SCAN+rVV10 can give a metal moments that are too large, or that the real one lacks, and can choose the wrong order."], "caution": "Some of these results are doubtful; see the notes after them.", "values": {"log_moment_slope_with_log_volume": 0.46, "hydrostatic_bulk_modulus_GPa": 45.1}, "structure": {"cell": {"a": 6.524, "b": 12.712, "c": 5.982}, "sites": [["Ba", "4b", 0, 0.1668, 0.25], ["Cr", "4a", 0.5119, 0, 0], ["Se", "4b", 0, 0.6592, 0.25], ["Se", "8c", 0.2589, 0.4129, 0.2549]], "relaxed_in": "r²SCAN+rVV10", "starting_structure": "a calculated one from the Alexandria database"}, "ground_state": {"method": "r²SCAN+rVV10", "program": "dft", "energy_above_hull_meV_per_atom": 58, "magnetic_order": "antiferromagnetic"}, "notes_on_the_results": {"notes": ["With 2% less and more volume (steps of 0.02 in ln V), and the shape and atoms relaxed, in the same magnetic order, the pressure changes by +0.95 and −0.85 GPa, which is a bulk modulus of 45.1 GPa. Each 1% of volume changes a by 0.06%, b by 0.50% and c by 0.44%.", "The integral of the spin density's size, which is 0.69 μB per atom, changes by −0.93% when squeezed and by +0.90% when stretched, so d ln m/d ln V is 0.46.", "In this method a strain lowers the structure's energy, so it is mechanically unstable, and these results are for it with its symmetry kept."]}, "run_times": {"this_property": ["r²SCAN+rVV10 relaxation in a fixed cell, 9 runs (20 atoms, 196 k-points, spin-polarised): from 1.7 min (1 step) to 3.3 min (4 steps) on 16 vCPUs (Intel Xeon), summing to 24 min."]}}